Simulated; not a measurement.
{"formula": "Ag3AuSe2", "space_group": "R32", "property": "band gap under pressure", "method": {"name": "r²SCAN, from cells of slightly less and more volume with the shape and atoms relaxed, at 0 K", "program": "dft", "known_error": "In our tests of r²SCAN on nine mostly stiff crystals without moments, the gap's dE/d ln V was on average 1.0 eV from the measured one and its dE/dP 7 meV per GPa, though a soft crystal's error per GPa can be many times that."}, "notes": ["The slopes leave out spin–orbit coupling, which can change them.", "The remaining notes are on the crystal's structure and ground state.", "r²SCAN puts Cu's and Ag's filled d levels too high, so such a compound's gap is typically 0.6 to 1.1 eV too narrow, and can close."], "values": {"gap_slope_with_pressure_meV_per_GPa": -23.6, "gap_slope_with_log_volume_eV": 1.35, "least_direct_gap_slope_with_log_volume_eV": 1.1, "hydrostatic_bulk_modulus_GPa": 57.1}, "structure": {"cell": {"a": 7.378, "c": 8.516}, "sites": [["Ag", "9d", 0.7017, 0, 0], ["Au", "3b", 0, 0, 0.5], ["Se", "6c", 0, 0, 0.2092]], "relaxed_in": "r²SCAN", "starting_structure": "a calculated one from the Alexandria database"}, "ground_state": {"method": "r²SCAN", "program": "dft", "energy_above_hull_meV_per_atom": 34, "band_gap_eV": 0.18, "band_gap_with_spin_orbit_eV": 0.12, "magnetic_order": "none"}, "notes_on_the_results": {"notes": ["With 1% less and more volume (steps of 0.01 in ln V), and the shape and atoms relaxed, the pressure changes by +0.59 and −0.56 GPa, which is a bulk modulus of 57.1 GPa. Each 1% of volume changes a by 0.45% and c by 0.09%.", "The r²SCAN gap changes by −13 meV when squeezed and by +14 meV when stretched, so dE/d ln V is 1.35 eV and dE/dP is −23.6 meV per GPa.", "The least direct gap changes by −11 meV when squeezed and by +11 meV when stretched, so its dE/d ln V is 1.10 eV and its dE/dP is −19.2 meV per GPa.", "The remaining notes are on the crystal's structure and ground state.", "The crystal lies 34 meV per atom above another structure of this formula, a measured one (COD 9004898) in space group I4_132."]}, "run_times": {"this_property": ["r²SCAN relaxation in a fixed cell, 5 runs (6 atoms, 275 k-points): from 15 s (1 step) to 31 s (3 steps) on 4 vCPUs (AMD EPYC), summing to 1.7 min.", "r²SCAN single point with band energies, 3 runs (6 atoms, 196 k-points, bands at 112 k-points): 22 to 26 s each on 4 vCPUs (AMD EPYC), summing to 74 s.", "Together these used 12 vCPU-minutes."]}}